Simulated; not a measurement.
{"formula": "Rb2PmTbO4", "space_group": "P2/m", "property": "band gap", "method": {"name": "HSE06, without phonons or spin–orbit coupling", "program": "our DFT code", "known_error": "In our tests on crystals other than halides to which it gave 4 to 6 eV, HSE06 missed 14 measured band gaps by 0.4 eV on average, nearly always too narrow, and 28 edges of absorption by as much, either way."}, "notes": ["Real 4f levels can lie within the gap, and absorb light below it.", "Coordinates of k are in the reciprocal axes of the conventional cell.", "The remaining notes are on the crystal's structure and ground state.", "Pm and Tb are calculated as trivalent, with their 4f electrons held in the core, so those moments and levels are left out. Their PAW files are pslibrary's, regenerated with an added f projector that was set by agreement with VASP."], "structure": {"cell": {"a": 6.163, "b": 3.557, "c": 6.849, "beta": 107.45}, "sites": [["Rb", "1a", 0, 0, 0], ["Rb", "1e", 0.5, 0.5, 0], ["Pm", "1f", 0, 0.5, 0.5], ["Tb", "1g", 0.5, 0, 0.5], ["O", "2m", 0.2332, 0, 0.6797], ["O", "2n", 0.2802, 0.5, 0.322]], "relaxed_in": "r²SCAN", "starting_structure": "a calculated one from the Alexandria database"}, "values": {"band_gap_eV": 4.87, "gap_type": "indirect", "valence_top_at": "Γ", "conduction_bottom_at": "zone-boundary point k = (0.5, 0.5, −0.5)", "least_direct_gap_eV": 4.93, "least_direct_gap_at": "Γ"}, "ground_state": {"method": "r²SCAN", "program": "our DFT code", "energy_above_hull_meV_per_atom": 4, "band_gap_eV": 3.88, "magnetic_order_without_4f_moments": "none"}, "notes_on_the_results": {"notes": ["The remaining notes are on the crystal's structure and ground state.", "Tb's filled 4f level can really lie above the anions' bands, and narrow the gap greatly. Tb₂O₃'s measured optical gap is 3.8 eV (quoted by Gillen et al., arXiv:1208.0503), while in our test HSE06 gave 5.1 with Tb's 4f shell frozen."]}, "run_times": {"this_property": ["Our DFT code, HSE06 single point with band energies (8 atoms, 48 k-points, bands at 4 k-points): 57 s on 16 vCPUs (Intel Xeon)."]}}